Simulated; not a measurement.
{"film": "amorphous Ga–Zn oxide (Ga:Zn = 1:5)", "defect": "one H in an oxygen vacancy", "method": "Plane-wave PAW DFT in VASP 6.6.1, with the potentials In_d, Ga_d_GW, Zn, O and H, at 450 eV, in a periodic amorphous cell of about 72 metal atoms, made self-consistent at the one k-point (¼, ¼, ¼). Each run begins with a rough one in PBEsol, which in a charged cell gives a BRMIX warning, as it starts from neutral atoms. Every run is a single point at a structure that r²SCAN relaxed in our DFT code, in a cell that a learned potential had quenched. A defect's structure is a minimum from a search about one site. It needn't be the lowest there, nor its charge the stable one. The cell has one defect for about 100 O, and a uniform background cancels any charge. Its O are matched to the perfect film's by the least movement, which also names any vacant site, and a distance from the defect is from the nearest of that site and its H. r²SCAN and LAK are meta-GGAs, and HSE06 is a screened hybrid. A quadrupole coupling, as NMR sees it, is C_Q = eQV_zz/h, where V_zz is the largest principal value in size of the electric field gradient at the nucleus, with the atoms at rest and no spin. η is that tensor's asymmetry, from 0 to 1, and near 1 the sign of C_Q means little. Q is 2.85783 for ²H, −25.58 for ¹⁷O, 772 for ¹¹⁵In, 107 for ⁷¹Ga and 122 for ⁶⁷Zn, in mb (Pyykkö, Mol. Phys. 116, 1328, 2018), the last good to 8%. The cores are frozen, so their polarisation is left out. The atoms described are any H, any hydroxyl's O, the nearest metal to any H on metal and, where electrons are trapped, the nearby metal or pair of metals whose spheres gain most s electrons in r²SCAN. Beside an H, those must also match the metals that hold the electrons in our DFT code. If that leaves no O or no metal, the most changed one is added, which is that within 4 Å whose 1s level the defect moves most, up or down. In, Ga and Zn count as bonded to O within 2.65, 2.35 and 2.5 Å, and to H within 2.45, 2.2 and 2.25, and H to O within 1.3.", "film's_making": "The film is modelled by 7 cubic, periodic and stoichiometric cells of 150 atoms, with no surface and no hydrogen of their own. A learned potential cooled each from a melt, at 30 K/ps from 1,900 to 700 K, at no pressure. Most compositions were cooled more slowly, but those like this one then tend to crystallise. 1 more of this film's cells was dropped for beginning to crystallise. r²SCAN relaxed the cells to zero pressure, though a cube keeps a shear stress of about 1 GPa, and aged them: it put a vacancy (neutral, and +2) or a proton at each O, or a hydride beside each metal atom, relaxed, undid that and relaxed again, and kept any form that was over 0.04 eV lower with no O–O or metal–metal bond. A wider search can still find lower ones. A sputtered or ALD film isn't made so, and its structure may differ.", "known_errors": "Against PySCF's r²SCAN with all electrons in 11 small molecules, the gradients at In, Ga and Zn were on average 10 to 12% too small with the usual potentials, and 2 to 4% with semicore ones, which free the next s and p shells. With either they were about 4% too small at O, and 3% too large at H. In four cells of amorphous InGaZnO₄, semicore potentials raised In's by 10%, Ga's by 9% and Zn's by 4%. No value here is corrected for that. In five defects' cells with the usual potentials, a cutoff of 600 eV or four k-points moved an element's in r²SCAN by under 1% on average. No larger cell was tried, and no second code has repeated a film.", "lab_check": "Against seven measured couplings of Zn, Ga and O in crystalline oxides and hydroxides, r²SCAN's median miss was 20%, which misses our bar of 15%, LAK's 20% and HSE06's 18%. r²SCAN's were 20 to 26% too small at three Ga, 43% at the one Zn, and up to 17% too large at three O. With semicore potentials, which we tried afterwards, its median miss was 18%. We found none at In or H, or in a film.", "series": "Quadrupole couplings: single H atoms in oxygen vacancies in amorphous Ga–Zn oxide (Ga:Zn = 1:5)", "cell": {"name": "cell 5, site 117", "atoms_with_no_defect": "Ga12 Zn60 O78", "side_Å": 12.34, "film's_density_g/cm³": 5.27}, "charge": "−1", "hydrogen_is": "H on metal", "metals_about_the_vacant_site_in_the_perfect_film": "Zn4", "atoms_within_4_Å_of_the_defect_or_described_below,_by_their_numbers_in_this_cell,_xyz_in_Å": "the vacant site: -0.34 0.68 1.15; H 149: 0.00 0.00 0.00; Zn 56: -1.14 1.73 0.31; Zn 52: -0.13 -1.52 0.63; Zn 44: 1.53 0.70 0.25; Zn 19: -0.85 1.32 2.73; O 82: -1.74 -1.93 -0.44; O 72: 1.14 2.22 -0.87; O 79: 2.61 -0.81 -0.19; O 137: 2.18 1.47 1.90; O 94: -2.73 0.93 -0.58; Zn 60: 1.21 3.16 2.09; Zn 58: -3.33 1.30 1.63; Zn 47: -2.51 -0.67 -1.71; O 117: -0.54 0.09 4.23; Ga 0: 2.02 -2.06 -1.41; O 134: 0.59 -2.22 2.30; O 113: 0.85 -3.12 -0.41; O 140: -1.46 3.56 -0.31; O 122: 0.01 3.02 3.65; Zn 53: 0.95 -1.07 3.82; O 95: -2.16 -1.86 2.62; O 83: 1.22 -1.58 -2.98; O 109: -2.76 2.15 3.38; Zn 39: -3.11 -1.68 1.01; Zn 51: -1.03 -3.77 -0.82", "about_this_form": ["In r²SCAN this form's highest filled level lies over the conduction edge or within 0.3 eV of it, so in a larger cell the band may take its electrons.", "Its H is bonded as at charge +1, and metals nearby trap the two further electrons. Except in Ga-rich films with no In, such forms nearly always lie over their site's form at +1 in HSE06, even with the Fermi level at the conduction edge."], "nuclei": [{"nucleus": "²H of atom 149", "is": "an H on metal", "neighbours_(and_how_many_O_each_metal_has)": "Zn at 1.65 Å (3 O), Zn at 1.70 Å (3 O), Zn at 2.09 Å (2 O); nearest O at 2.63 and 2.64 Å", "C_Q_MHz": {"r²SCAN": 0.05, "LAK": 0.051, "HSE06": 0.051}, "η": {"r²SCAN": 0.87, "LAK": 0.88, "HSE06": 0.88}}, {"nucleus": "¹⁷O of atom 95", "is": "the most changed O within 4 Å", "neighbours_(and_how_many_O_each_metal_has)": "Zn at 1.84 Å (4 O), Zn at 1.88 Å (4 O), Zn at 1.89 Å (4 O)", "from_the_defect_Å": 3.46, "in_the_perfect_film": "Zn at 1.86 Å (4 O), Zn at 1.93 Å (4 O), Zn at 1.96 Å (4 O), Zn at 2.16 Å (4 O)", "moved_from_there_Å": 0.16, "in_the_perfect_film_in_r²SCAN": {"C_Q_MHz": 3.21, "η": 0.58}, "C_Q_MHz": {"r²SCAN": 4.58, "LAK": 4.28, "HSE06": 4.75}, "η": {"r²SCAN": 0.18, "LAK": 0.19, "HSE06": 0.18}}, {"nucleus": "⁶⁷Zn of atom 52", "is": "the nearest metal to an H on metal", "neighbours": "O at 1.96, 1.97 and 2.15 Å; H at 1.65 Å; nearest metal Zn at 2.80 Å", "from_the_defect_Å": 1.65, "in_the_perfect_film": "O at 1.95, 1.96, 1.97 and 2.16 Å; nearest metal Zn at 2.74 Å", "moved_from_there_Å": 0.68, "in_the_perfect_film_in_r²SCAN": {"C_Q_MHz": 27.1, "η": 0.4}, "C_Q_MHz": {"r²SCAN": 24.7, "LAK": 25.5, "HSE06": 25.5}, "η": {"r²SCAN": 0.75, "LAK": 0.71, "HSE06": 0.74}}, {"nucleus": "⁶⁷Zn of atom 19", "is": "a metal with a share of the trapped electrons", "neighbours": "O at 1.97, 2.12 and 2.18 Å; nearest metal Zn at 2.46 Å", "from_the_defect_Å": 1.78, "in_the_perfect_film": "O at 1.90, 1.93, 1.99 and 2.12 Å; nearest metal Zn at 2.87 Å", "moved_from_there_Å": 0.36, "s_electrons_gained_in_r²SCAN": 0.11, "in_the_perfect_film_in_r²SCAN": {"C_Q_MHz": 23.9, "η": 0.61}, "C_Q_MHz": {"r²SCAN": -28.7, "LAK": -29.6, "HSE06": -30.5}, "η": {"r²SCAN": 0.43, "LAK": 0.43, "HSE06": 0.41}}, {"nucleus": "⁶⁷Zn of atom 56", "is": "a metal with a share of the trapped electrons", "neighbours": "O at 1.96 and 2.00 Å; H at 2.09 Å; nearest metal Zn at 2.46 Å", "from_the_defect_Å": 1.55, "in_the_perfect_film": "O at 1.92, 1.95, 1.99 and 2.07 Å; nearest metal Zn at 2.82 Å", "moved_from_there_Å": 0.71, "s_electrons_gained_in_r²SCAN": 0.08, "in_the_perfect_film_in_r²SCAN": {"C_Q_MHz": 32.0, "η": 0.16}, "C_Q_MHz": {"r²SCAN": 27.1, "LAK": 27.8, "HSE06": 28.1}, "η": {"r²SCAN": 0.49, "LAK": 0.51, "HSE06": 0.53}}], "other_atoms_within_4_Å": {"columns": "the atom (and its neighbours), its distance from the defect in Å, C_Q in MHz in the perfect film in r²SCAN, the same here in r²SCAN, LAK and HSE06, and η here in r²SCAN", "rows": ["Zn 44 (3 O and 1 H, was 4 O) 1.70 22.5 22.6 22.8 22.8 0.50", "O 82 (Zn4) 2.63 2.15 2.50 2.44 2.54 0.25", "O 72 (GaZn2, was GaZn3) 2.64 4.04 4.66 4.26 4.89 0.33", "O 79 (GaZn2) 2.74 5.08 4.88 4.59 4.99 0.55", "O 137 (GaZn2) 2.75 3.37 3.43 3.12 3.61 0.91", "O 94 (Zn4) 2.94 1.60 2.74 2.56 2.85 0.23", "Zn 60 (4 O) 3.07 29.1 29.2 29.7 29.6 0.50", "Zn 58 (4 O) 3.09 21.7 -19.8 -20.0 -20.4 0.86", "Zn 47 (4 O) 3.11 19.1 22.7 23.1 23.2 0.62", "O 117 (Zn4) 3.15 -2.56 -2.57 -2.44 -2.66 0.56", "Ga 0 (4 O) 3.21 -9.6 11.1 11.0 11.4 0.96", "O 134 (Zn4) 3.25 1.91 2.32 2.24 2.36 0.50", "O 113 (GaZn3, was GaZn2) 3.26 4.07 -2.27 -2.13 -2.40 0.90", "O 140 (Zn4) 3.42 -2.22 2.39 2.33 2.41 0.45", "O 122 (GaZn3) 3.45 2.80 3.40 3.18 3.55 0.55", "Zn 53 (3 O) 3.45 52.0 49.9 50.9 50.5 0.22", "O 83 (GaZn2) 3.59 4.72 4.98 4.63 5.14 0.45", "O 109 (GaZn3) 3.60 3.42 3.71 3.46 3.82 0.30", "Zn 39 (4 O) 3.65 13.7 13.5 13.8 13.9 0.86", "Zn 51 (4 O) 3.99 11.6 -20.8 -21.1 -22.0 0.28"]}, "run_times": ["r²SCAN ground state, with core levels and field gradients, in VASP, 2 runs (150 atoms): 395 to 411 s each on 16 vCPUs (AMD EPYC).", "LAK ground state, with core levels and field gradients, in VASP (150 atoms): 405 s on 16 vCPUs (Intel Xeon).", "HSE06 ground state, with core levels and field gradients, in VASP (150 atoms): 3,220 s on 16 vCPUs (AMD EPYC)."]}